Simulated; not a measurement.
{"formula": "SnP2O6", "space_group": "Cc", "property": "effective masses", "method": {"name": "r²SCAN without spin–orbit coupling or phonons, as the bare bands' conductivity masses, averaged over each edge's carriers at 300 K", "program": "The DFT code and BoltzTraP2 26.3.1", "known_error": "In our tests against HSE06 with spin–orbit coupling, r²SCAN's mean masses were 8% off for the electrons of 12 semiconductors and 13% off for the holes of nine, which were mostly too light."}, "notes": ["A carrier's mass is the harmonic mean over directions.", "The distance to the next band is the least at one k-point, among the states within 0.1 eV of the edge.", "Coordinates of k are in the reciprocal axes of the conventional cell.", "The remaining notes are on the crystal's structure and ground state.", "The gap in r²SCAN is typically 20 to 30% too narrow, by our tests."], "caution": "The crystal's structure or ground state is in some doubt; see the notes after the results.", "structure": {"cell": {"a": 12.898, "b": 6.93, "c": 8.568, "beta": 126.88}, "sites": [["Sn", "4a", 0, 0.1336, 0], ["P", "4a", 0.0762, 0.3701, 0.6307], ["P", "4a", 0.2125, 0.3552, 0.4517], ["O", "4a", 0.0268, 0.1739, 0.6203], ["O", "4a", 0.1335, 0.1961, 0.3103], ["O", "4a", 0.1542, 0.4387, 0.8542], ["O", "4a", 0.1994, 0.3562, 0.6237], ["O", "4a", 0.3547, 0.3541, 0.5487], ["O", "4a", 0.4867, 0.0241, 0.4964]], "relaxed_in": "r²SCAN", "starting_structure": "a calculated one from the Open Quantum Materials Database"}, "values": {"electron_mass_mₑ": 1.5, "electron_masses_by_direction_mₑ": {"at 21° from the normal to the ab plane": 0.9, "along [10−1]": 1.9, "along b": 2.6}, "electron_density_of_states_mass_mₑ": 1.6, "effective_density_of_conduction_states_at_300_K_per_cm3": 5.2e+19, "conduction_bottom_at": "zone-boundary point k = (1, 0, 0)", "distance_to_the_next_conduction_band_eV": 1.02, "hole_mass_mₑ": 2.8, "hole_masses_by_direction_mₑ": {"along b": 1.7, "at 3° from c": 2.2, "at 3° from the normal to the bc plane": 23}, "hole_density_of_states_mass_mₑ": 5.1, "effective_density_of_valence_states_at_300_K_per_cm3": 2.9e+20, "valence_top_at": "near k = (0, 0.44, 0)", "distance_to_the_next_valence_band_eV": 0.22}, "ground_state": {"method": "r²SCAN", "program": "dft", "energy_above_hull_meV_per_atom": 27, "magnetic_order": "none"}, "notes_on_the_results": {"notes": ["The remaining notes are on the crystal's structure and ground state.", "Another structure of this formula, one from the Materials Project in space group Pbca, lies 12 meV per atom below the crystal."]}, "run_times": {"this_property": ["r²SCAN single point with band energies, 5 runs (18 atoms, 36 k-points): from 13 s (bands at 55 k-points) to 35 s (bands at 289 k-points) on 16 vCPUs (AMD EPYC), summing to 2.1 min.", "r²SCAN single point with band energies (18 atoms, 36 k-points, bands at 1 k-point): 15 s on 4 vCPUs (Intel Xeon).", "BoltzTraP2, band interpolation and Boltzmann transport (18 atoms, 3 bands, 568 irreducible k-points): 6 s on 4 vCPUs (AMD EPYC).", "Together these used 36 vCPU-minutes."]}}